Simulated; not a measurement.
{"formula": "YbAlB4", "space_group": "Pbam", "property": "electric field gradients and quadrupole couplings", "method": {"name": "r²SCAN", "program": "dft", "known_error": "In our tests on 74 crystals, 83 quadrupole couplings of various elements lay typically 10% from the measured ones, and within 25% four times in five, though small ones can be far off."}, "notes": ["The gradients are for atoms at rest. Vzz is the tensor's principal value of largest size. A coupling is the size of eQVzz/h, for the isotope's tabulated quadrupole moment Q (Stone, IAEA, INDC(NDS)-0833, 2021). A site's number counts its element's sites in the structure's order.", "Spin–orbit coupling is left out, which can move the gradients at and beside Yb. In our tests it moved some heavy elements' by next to nothing, and Bi's in Bi₂Se₃ by over half.", "The remaining notes are on the crystal's structure and ground state.", "r²SCAN binds trivalent Yb too weakly, by about 0.6 eV for each Yb atom beyond its usual error, and divalent YbCl₂ by 0.4, in our tests against measurement. It also puts Yb's filled 4f levels too high, which narrows the gap of a compound of divalent Yb or closes it."], "caution": "Some of these results are doubtful; see the notes after them.", "values": {"sites": {"Yb": {"Vzz_1e21_V_per_m2": null}, "Al": {"Vzz_1e21_V_per_m2": 0.5, "asymmetry": 0.74, "Vzz_axis": "along c", "isotope": "27Al", "quadrupole_coupling_size_MHz": 1.77, "highest_NQR_line_MHz": 0.489}, "B1": {"Vzz_1e21_V_per_m2": 1.06, "asymmetry": 0.74, "isotope": "11B", "quadrupole_coupling_size_MHz": 1.04, "highest_NQR_line_MHz": 0.565}, "B2": {"Vzz_1e21_V_per_m2": 1.54, "asymmetry": 0.13, "isotope": "11B", "quadrupole_coupling_size_MHz": 1.51, "highest_NQR_line_MHz": 0.757}, "B3": {"Vzz_1e21_V_per_m2": 1.13, "asymmetry": 0.68, "isotope": "11B", "quadrupole_coupling_size_MHz": 1.11, "highest_NQR_line_MHz": 0.596}, "B4": {"Vzz_1e21_V_per_m2": -0.79, "asymmetry": 0.92, "isotope": "11B", "quadrupole_coupling_size_MHz": 0.771, "highest_NQR_line_MHz": 0.436}}}, "structure": {"cell": {"a": 5.944, "b": 11.509, "c": 3.472}, "sites": [["Yb", "4g", 0.129, 0.1504, 0], ["Al", "4g", 0.1399, 0.409, 0], ["B", "4h", 0.0263, 0.6931, 0.5], ["B", "4h", 0.1143, 0.5472, 0.5], ["B", "4h", 0.1327, 0.9692, 0.5], ["B", "4h", 0.2085, 0.8122, 0.5]], "relaxed_in": "r²SCAN", "starting_structure": "a measured one from the Crystallography Open Database"}, "ground_state": {"method": "r²SCAN", "program": "dft", "energy_above_hull_meV_per_atom": 0, "magnetic_order": "none"}, "notes_on_the_results": {"notes": ["In 10²¹ V/m², Vzz comes out as +2.04 (asymmetry 0.31) at Yb. That isn't given as a value, since the f shell may be partly filled, and this calculation can't be relied on for which of its orbitals are filled.", "By Löwdin's projections, Al's p orbital along the axis of Vzz holds 0.45 electrons, and the two across it 0.56 each on average. These counts move charge from anions to cations, so they compare only between sites with like neighbours, and to about 0.03 electron. In our tests an imbalance of under 0.2 electron followed the gradient poorly.", "At B1, B2, B3 and B4, a coarser mesh of k-points may change the gradient by up to a quarter, or by 0.04 × 10²¹ V/m² where it is small.", "Where the asymmetry is near 1, Vzz's sign and axis say little.", "The remaining notes are on the crystal's structure and ground state.", "Spin–orbit coupling takes the ground state's density of states at the Fermi level from 0.31 to 0.46 per eV per atom."]}, "run_times": {"this_property": ["r²SCAN single point with electric field gradients, 2 runs (24 atoms): 16 s (360 k-points) and 31 s (784 k-points) on 16 vCPUs (AMD EPYC).", "r²SCAN single point (24 atoms, 360 k-points): 21 s on 16 vCPUs (AMD EPYC).", "Together these used 18 vCPU-minutes."]}}